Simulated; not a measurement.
{"formula": "LaGa3SnS7", "space_group": "P2_1/c", "property": "spin–orbit splittings at the band edges", "method": {"name": "r²SCAN with spin–orbit coupling", "program": "dft", "known_error": "In our tests on 11 semiconductors with no atom heavier than tellurium, r²SCAN's split-off energies were typically 5% under the measured ones (in Carrier and Wei, arXiv:cond-mat/0403409), while its gaps are usually too narrow, and its spin splittings have had only one test against measurement (Sakano et al., arXiv:1205.3005)."}, "notes": ["The bands, and so the gap, were made self-consistent with spin–orbit coupling, with no atom moved.", "The crystal has an inversion, which with time reversal keeps every level twofold, so no band's spins are split.", "Coordinates of k are in the reciprocal axes of the conventional cell.", "The remaining notes are on the crystal's structure and ground state.", "The gap in r²SCAN is typically 20 to 30% too narrow, by our tests."], "values": {"r²SCAN_gap_without_the_coupling_eV": 2.55, "r²SCAN_gap_with_the_coupling_eV": 2.53, "valence_top_at": "zone-boundary point k = (0.5, 0, 0)", "conduction_bottom_at": "zone-boundary point k = (0.5, 0, 0)", "valence_spin_splitting_meV": 0, "valence_spin_splitting_coefficient_α_eV_Å": 0, "conduction_spin_splitting_meV": 0, "conduction_spin_splitting_coefficient_α_eV_Å": 0}, "structure": {"cell": {"a": 11.426, "b": 9.694, "c": 12.269, "beta": 121.35}, "sites": [["La", "4e", 0.0766, 0.0084, 0.2388], ["Ga", "4e", 0.0916, 0.7139, 0.0371], ["Ga", "4e", 0.2781, 0.117, 0.643], ["Ga", "4e", 0.3724, 0.0304, 0.1544], ["Sn", "4e", 0.4479, 0.7211, 0.9764], ["S", "4e", 0.084, 0.7079, 0.2133], ["S", "4e", 0.1006, 0.189, 0.6628], ["S", "4e", 0.1545, 0.5609, 0.5301], ["S", "4e", 0.2374, 0.5713, 0.0177], ["S", "4e", 0.3257, 0.226, 0.0353], ["S", "4e", 0.379, 0.0472, 0.3408], ["S", "4e", 0.4461, 0.0638, 0.8447]], "relaxed_in": "r²SCAN", "starting_structure": "a calculated one from the Open Quantum Materials Database"}, "ground_state": {"method": "r²SCAN", "program": "dft", "energy_above_hull_meV_per_atom": 4, "magnetic_order": "none"}, "notes_on_the_results": {"notes": ["Without the coupling, the valence edge at the zone-boundary point k = (0.5, 0, 0) has three levels within 147 meV. With it, the second pair of levels there lies 55 meV lower than the first, and the third 146 meV lower. The closest fit to one threefold level has a split-off energy of under 1 meV. That doesn't count as a value, since unrelated levels can fit so small an energy by chance.", "Without the coupling, the conduction edge isn't a threefold level that lies clear of the other bands, so it gets no split-off energy."]}, "run_times": {"this_property": ["r²SCAN+SOC single point with band energies (48 atoms, 8 k-points, with a search for the band edges over many further k-points): 1.7 min on 16 vCPUs (AMD EPYC)."]}}